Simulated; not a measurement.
{"formula": "Ca4CuGa", "space_group": "I422", "property": "Bader charges", "method": {"name": "r²SCAN, with Bader's analysis of the density", "program": "our DFT code", "known_error": "In our tests on over 100 crystals, our DFT code's and VASP's mean charges of an element differed by 0.01 e in the median, and by about 0.3 e at most, in perchlorates, where our DFT code's match a calculation with all the electrons."}, "notes": ["A Bader charge is not an oxidation state: in a salt it's usually smaller, and in an alloy it also counts how the atoms share the space.", "Our own script averages the atoms' charges, and gives any maximum of the density on a bond between two like atoms of a non-metal or metalloid to those atoms.", "Electrons between the atoms, as in an electride, count as an atom's unless the density has a maximum there."], "values": {"mean_charges_e": {"Ca": 1.17, "Cu": -2.22, "Ga": -2.47}, "mean_basin_volumes_Å3": {"Ca": 19.3, "Cu": 48.4, "Ga": 53.1}}, "structure": {"cell": {"a": 7.368, "c": 6.589}, "sites": [["Ca", "8j", 0.3197, 0.8197, 0.25], ["Cu", "2a", 0, 0, 0], ["Ga", "2b", 0, 0, 0.5]], "relaxed_in": "r²SCAN", "starting_structure": "a calculated one from the Alexandria database"}, "ground_state": {"method": "r²SCAN", "program": "our DFT code", "energy_above_hull_meV_per_atom": 87, "magnetic_order": "none"}, "run_times": {"this_property": ["Our DFT code, r²SCAN single point with Bader charges (6 atoms, 8×8×8 k-mesh): 26 s on 4 vCPUs (Intel Xeon)."]}}